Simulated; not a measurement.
{"formula": "Rb2IBr", "space_group": "R-3m", "property": "refractive index and optical absorption", "method": {"name": "r²SCAN with spin–orbit coupling, by independent particles, with the shift that would give HSE06's gap without the coupling, and without excitons, local fields or phonons", "program": "dft", "known_error": "In our tests it missed 15 measured gaps of compounds of Tl, Pb or Bi by 0.4 eV on average, mostly too low, and eight refractive indices were 4% too high."}, "notes": ["Each transition is smeared by 0.1 eV, which limits how well an onset is placed.", "The onsets rest on HSE06's gap, which is too narrow in such halides, and leave out excitons, which lower a real edge and so take back part of that error. In our tests on five, that gap lay from 1.5 eV under the measured edge of absorption to 0.3 above it.", "The remaining notes are on the crystal's structure and ground state.", "The gap of a halide in r²SCAN+rVV10 is typically 25 to 35% too narrow, by our tests.", "With spin–orbit coupling a gap in r²SCAN+rVV10 is usually too narrow, so it needn't be nearer the real one than the gap without."], "structure": {"cell": {"a": 4.996, "c": 24.535}, "sites": [["Rb", "6c", 0, 0, 0.244], ["I", "3a", 0, 0, 0], ["Br", "3b", 0, 0, 0.5]], "relaxed_in": "r²SCAN+rVV10", "starting_structure": "a calculated one from the Alexandria database"}, "values": {"refractive_index_at_long_wavelengths": 1.66, "electronic_permittivity": 2.75, "refractive_index_at_589_nm": 1.69, "birefringence_at_long_wavelengths": 0.003, "birefringence_at_589_nm": 0.003, "abbe_number": 30, "onset_of_direct_absorption_at_1_per_μm_eV": 4.72, "onset_above_band_gap_eV": 0.14, "onset_of_direct_absorption_at_10_per_μm_eV": 5.81, "direct_absorption_at_589_nm_per_μm": 0, "efficiency_of_an_ideal_solar_cell_0.5_μm_thick_by_direct_absorption_percent": 0.0}, "ground_state": {"method": "r²SCAN+rVV10", "program": "dft", "energy_above_hull_meV_per_atom": 6, "magnetic_order": "none"}, "notes_on_the_results": {"notes": ["Every transition is moved up by 0.43 eV, which without the coupling would make the least direct gap 4.88 eV, as in HSE06. The coupling narrows r²SCAN's least direct gap by 0.30 eV, to 4.14 eV, which the shift makes 4.58 eV. It narrows r²SCAN's band gap by 0.30 eV, and the same change turns the 4.88 eV in HSE06 into 4.58 eV.", "Some polarisation reaches 1 per μm at 4.67 eV, and at 4.80 eV all of them do, a spread of 0.13 eV. By axis, it is first reached at 4.67 eV across c and 4.80 eV along c.", "Up to 12 eV, the mean ε₂, smoothed by 0.1 eV, has peaks of 3.4 at 7.7 eV and 3.8 at 8.9 eV.", "Without the coupling, by the same functional and shift, absorption would reach 1 per μm at 4.94 eV, which is 0.06 eV above its band gap of 4.88 eV; the spread between polarisations would be 0.21 eV; the index at 589 nm would be 1.69; the Abbe number would be 31.0; a film's efficiency would be 0.0%."]}, "run_times": {"this_property": ["r²SCAN single point, 2 runs (4 atoms): 5 s (64 k-points) and 8 s (256 k-points) on 4 vCPUs (Intel Xeon).", "r²SCAN single point with band energies, 2 runs (4 atoms, 64 k-points): 6 s (bands at 3 k-points) and 9 s (bands at 56 k-points) on 4 vCPUs (Intel Xeon).", "HSE06 single point (4 atoms, 32 k-points): 6 s on 16 vCPUs (Intel Xeon).", "r²SCAN+SOC single point with band energies (4 atoms, 64 k-points, with a search for the band edges over many further k-points): 4 s on 16 vCPUs (Intel Xeon).", "r²SCAN+SOC single point with independent-particle optics (4 atoms, 108 k-points, 13,500-point k-mesh for the optics, 102 bands): 3.8 min on 16 vCPUs (Intel Xeon).", "r²SCAN single point with independent-particle optics (4 atoms, 108 k-points, 13,500-point k-mesh for the optics, 51 bands): 34 s on 16 vCPUs (Intel Xeon).", "r²SCAN single point with independent-particle optics (4 atoms, 108 k-points, 51 bands, k·p interpolation between the k-points): 15 s on 4 vCPUs (Intel Xeon).", "Together these used 75 vCPU-minutes."]}}